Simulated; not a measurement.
{"material": "amorphous Al₄₇Si₂₄Y₁₉Ti₁₀ oxide", "family": "silicate glasses and oxynitrides", "design": {"base": "Al", "second": "Si", "second_percent": 24, "third": "Y", "third_percent": 19, "fourth": "Ti", "fourth_percent": 10, "nitrogen": 0}, "nominal_atomic_percent": {"Al": 17.6, "O": 62.55, "Si": 8.99, "Ti": 3.75, "Y": 7.12}, "method": "One cell of this glass, which learned potentials quenched from the melt and DFT then relaxed. One cell's values scatter about the glass's. Springs kept the hot anions from pairing. So fast a quench leaves more disorder than a real glass has, and the composition may really crystallise or unmix. VASP then calculated the cells in r²SCAN+rVV10 at one k-point, without spin. A cell counts as relaxed if no force is over 0.15 eV/Å. A learned potential proposes how the ions follow a strain or a field, and directions in which it slides are pinned. That can leave one cell's modulus a fifth too high. The moduli are Voigt's averages, an upper bound. Neighbours are counted within 1.32 times the cation's usual distance to its three nearest anions, and their means are over the cations. The mean bond length averages each kind of bond's median. The formation energy is from the elements' crystals and molecules, whose runs had their own cutoff and k-meshes, with no correction. The electrons' responses are plain r²SCAN's. The spectrum is of independent electrons on a finer mesh, with the empty bands raised by HSE06's shift. Tauc's line is fitted where α is 30,000 to 100,000 per cm, and no gap is given where it ends well below the cells' lowest transitions. The index is at 633 nm, from ε∞ in a finite field, with that spectrum's dispersion.", "check_against_measurements": {"summary": "Against measurements on dense films and bulk glasses of oxides and oxynitrides, this method's mean error, and its root-mean-square error in a change, were: density 1% low and 5% (45 cases); Young's modulus 18% low and 21% (29 cases); index 1% high and 3% (34 cases); dielectric constant κ 3% low and 37% (76 cases); Tauc gap 13% low and 23% (31 cases, and 1 with no value). Over amorphous materials of all sorts, they were 1% high and 2% for 50 bond lengths, and 1% high and 13% for 53 coordination numbers. No formation energy or thermal conductivity was compared.", "properties": {"density": {"bar": "met", "least_change_taken_as_resolved": "12%"}, "Young's modulus": {"bar": "missed, with an error in a change of 21% (23% among films), against a bar of 11% and 64% for predicting no change", "least_change_taken_as_resolved": "26%"}, "refractive index": {"bar": "missed, with an error in a change of 4.1% among films, against a bar of 3.5% and 19% for predicting no change", "least_change_taken_as_resolved": "7%"}, "dielectric constant κ": {"bar": "missed, with an error in a change of 37% (45% among films), against a bar of 15% and 90% for predicting no change", "least_change_taken_as_resolved": "45%"}, "Tauc gap": {"bar": "missed, with an error in a change of 23%, against a bar of 9% and 39% for predicting no change", "least_change_taken_as_resolved": "26%"}, "mean bond length": {"bar": "missed, with an error in a change of 2.7% among films, against a bar of 2% and 22% for predicting no change", "least_change_taken_as_resolved": "4%"}, "mean coordination number": {"bar": "missed, with an error in a change of 13% (15% among films), against a bar of 10% and 69% for predicting no change", "least_change_taken_as_resolved": "17%"}}}, "atoms_in_the_cell": {"Al": 17, "O": 62, "Si": 9, "Ti": 4, "Y": 7}, "density_g_per_cm3": 3.326, "youngs_modulus_gpa": 105.316, "mean_coordination": 4.676, "mean_bond_length_angstrom": 1.888, "formation_energy_ev_per_atom": -3.259, "bulk_modulus_gpa": 75.535, "shear_modulus_gpa": 41.541, "failures": [], "structure_from_the_learned_potential": {"cubic_cell_side_angstrom": 10.81, "positions_angstrom": {"Al": [[9.977, 9.821, 0.291], [9.95, 6.413, 7.494], [6.231, 6.359, 2.156], [2.779, 8.192, 2.569], [4.128, 1.28, 9.019], [5.265, 4.208, 0.19], [8.302, 8.701, 8.758], [10.327, 3.658, 3.563], [7.693, 5.649, 5.621], [0.539, 9.527, 4.073], [7.561, 2.413, 4.721], [5.735, 1.866, 6.972], [4.602, 7.088, 0.185], [10.245, 4.577, 9.944], [10.046, 1.021, 5.338], [1.703, 2.713, 9.798], [5.507, 4.15, 5.52]], "O": [[7.478, 1.663, 0.334], [10.549, 10.81, 9.739], [1.725, 6.865, 1.943], [6.558, 4.684, 1.419], [7.224, 4.148, 4.797], [4.022, 3.75, 1.573], [8.574, 5.034, 10.232], [9.707, 7.867, 8.324], [4.268, 5.057, 4.606], [0.196, 5.436, 8.585], [5.512, 2.314, 5.0], [10.792, 8.35, 0.651], [4.42, 7.759, 6.043], [6.831, 7.793, 8.489], [1.781, 6.89, 10.16], [8.502, 5.443, 7.162], [10.751, 2.858, 9.651], [9.248, 3.339, 2.079], [3.213, 7.194, 4.023], [3.803, 8.76, 1.26], [10.447, 8.095, 3.723], [4.414, 0.713, 7.229], [4.938, 5.655, 10.028], [2.977, 0.966, 4.606], [10.738, 1.188, 6.959], [3.654, 0.05, 10.176], [8.481, 10.421, 8.066], [1.098, 9.52, 5.69], [8.875, 10.479, 5.363], [2.452, 1.776, 8.555], [2.05, 2.098, 0.646], [8.453, 7.068, 4.95], [6.032, 1.328, 8.793], [9.426, 2.573, 4.736], [1.206, 3.313, 3.24], [6.326, 7.586, 0.784], [5.924, 7.117, 3.782], [4.413, 2.519, 10.388], [5.355, 10.208, 4.011], [2.886, 9.335, 7.572], [0.106, 0.44, 3.988], [6.0, 5.907, 6.075], [6.67, 9.658, 6.318], [0.057, 6.685, 5.982], [7.4, 1.443, 6.344], [8.342, 9.192, 10.523], [1.843, 9.625, 2.9], [2.599, 6.146, 7.711], [7.442, 1.437, 3.255], [10.163, 5.349, 3.881], [10.709, 5.522, 0.624], [5.918, 10.081, 0.318], [2.187, 4.368, 9.797], [9.838, 0.36, 1.471], [3.961, 1.196, 2.114], [8.111, 6.407, 2.215], [7.706, 9.434, 2.19], [5.577, 3.603, 7.194], [6.509, 3.682, 9.793], [8.447, 2.232, 8.766], [4.426, 6.258, 1.759], [4.435, 8.376, 9.77]], "Si": [[0.746, 6.951, 0.629], [4.38, 9.627, 0.014], [3.635, 2.293, 0.971], [7.08, 9.049, 0.79], [1.84, 5.721, 9.01], [7.104, 2.209, 9.653], [7.854, 10.673, 6.607], [4.73, 6.695, 4.863], [10.036, 6.805, 4.56]], "Ti": [[9.98, 1.263, 8.668], [8.441, 4.988, 1.278], [4.643, 0.946, 3.914], [8.509, 1.547, 1.805]], "Y": [[7.237, 8.982, 4.19], [2.798, 5.095, 2.849], [5.011, 9.026, 7.68], [6.561, 5.517, 8.451], [2.207, 0.336, 6.732], [2.178, 7.76, 6.321], [1.651, 1.106, 2.709]]}}, "structure_relaxed_by_dft": {"cubic_cell_side_angstrom": 10.791, "positions_angstrom": {"Al": [[9.965, 9.807, 0.29], [9.939, 6.387, 7.477], [6.22, 6.35, 2.154], [2.764, 8.175, 2.571], [4.115, 1.278, 8.995], [5.258, 4.194, 0.204], [8.293, 8.683, 8.743], [10.305, 3.659, 3.537], [7.671, 5.642, 5.615], [0.53, 9.529, 4.054], [7.535, 2.42, 4.705], [5.734, 1.869, 6.958], [4.588, 7.072, 0.183], [10.215, 4.564, 9.924], [10.028, 1.04, 5.323], [1.688, 2.697, 9.798], [5.488, 4.154, 5.524]], "O": [[7.497, 1.625, 0.328], [10.545, 10.784, 9.717], [1.712, 6.845, 1.956], [6.555, 4.681, 1.424], [7.202, 4.156, 4.775], [4.035, 3.707, 1.588], [8.546, 5.051, 10.205], [9.697, 7.845, 8.304], [4.247, 5.05, 4.602], [0.202, 5.418, 8.572], [5.505, 2.323, 5.003], [10.767, 8.328, 0.642], [4.406, 7.761, 6.036], [6.819, 7.776, 8.478], [1.787, 6.868, 10.153], [8.495, 5.416, 7.143], [10.72, 2.85, 9.659], [9.229, 3.324, 2.068], [3.202, 7.184, 4.017], [3.792, 8.721, 1.258], [10.412, 8.104, 3.707], [4.401, 0.73, 7.211], [4.925, 5.636, 10.015], [2.988, 1.0, 4.585], [10.722, 1.209, 6.939], [3.629, 0.057, 10.164], [8.469, 10.403, 8.062], [1.113, 9.514, 5.661], [8.879, 10.463, 5.353], [2.432, 1.771, 8.545], [2.059, 2.073, 0.649], [8.431, 7.056, 4.942], [6.025, 1.313, 8.777], [9.399, 2.585, 4.714], [1.203, 3.304, 3.221], [6.311, 7.582, 0.788], [5.905, 7.108, 3.77], [4.409, 2.514, 10.355], [5.324, 10.176, 4.033], [2.874, 9.338, 7.582], [0.11, 0.466, 3.975], [5.979, 5.905, 6.062], [6.669, 9.636, 6.307], [0.056, 6.682, 5.967], [7.392, 1.44, 6.319], [8.33, 9.179, 10.503], [1.836, 9.618, 2.879], [2.61, 6.119, 7.701], [7.408, 1.434, 3.251], [10.16, 5.353, 3.848], [10.677, 5.509, 0.621], [5.897, 10.068, 0.297], [2.188, 4.347, 9.805], [9.84, 0.354, 1.477], [3.992, 1.156, 2.097], [8.095, 6.41, 2.213], [7.677, 9.46, 2.189], [5.587, 3.603, 7.198], [6.511, 3.664, 9.805], [8.436, 2.232, 8.729], [4.418, 6.227, 1.751], [4.416, 8.357, 9.749]], "Si": [[0.742, 6.931, 0.636], [4.353, 9.607, 0.013], [3.651, 2.256, 0.961], [7.065, 9.048, 0.785], [1.848, 5.695, 9.003], [7.105, 2.191, 9.638], [7.853, 10.655, 6.596], [4.711, 6.691, 4.856], [10.017, 6.804, 4.541]], "Ti": [[9.972, 1.261, 8.649], [8.433, 4.99, 1.273], [4.652, 0.952, 3.906], [8.504, 1.529, 1.817]], "Y": [[7.224, 8.959, 4.189], [2.787, 5.068, 2.85], [5.002, 9.025, 7.673], [6.561, 5.498, 8.458], [2.196, 0.348, 6.71], [2.172, 7.759, 6.34], [1.665, 1.114, 2.704]]}}, "run_times": ["melt and quench on the learned potential PET-MAD-S 1.6 (with VASP's single points, to correct its pressure), 6 runs (99 to 101 atoms): 5,251 to 7,307 s each on 4 vCPUs (AMD EPYC).", "r²SCAN+rVV10 relaxation in VASP, 6 runs (99 to 101 atoms): 354 to 917 s each on 16 vCPUs (AMD EPYC, Intel Xeon).", "r²SCAN response to a field in VASP, 4 runs (99 to 101 atoms): 1,406 to 2,520 s each on 16 vCPUs (AMD EPYC).", "r²SCAN+rVV10 force constants in VASP, 4 runs (99 to 101 atoms): 640 to 948 s each on 16 vCPUs (AMD EPYC, Intel Xeon).", "r²SCAN+rVV10 elastic constants in VASP, 6 runs (99 to 101 atoms): 921 to 1,414 s each on 16 vCPUs (AMD EPYC).", "HSE06 levels in VASP, 4 runs (99 to 101 atoms): 162 to 415 s each on 16 vCPUs (AMD EPYC, Intel Xeon).", "r²SCAN optical spectrum in VASP, 4 runs (99 to 101 atoms): 536 to 1,334 s each on 16 vCPUs (AMD EPYC, Intel Xeon)."]}